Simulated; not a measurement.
{"formula": "SnSeS", "space_group": "P6_3mc", "property": "electric field gradients and quadrupole couplings", "method": {"name": "r²SCAN+rVV10", "program": "dft", "known_error": "In our tests on 74 crystals, 83 quadrupole couplings of various elements lay typically 10% from the measured ones, and within 25% four times in five, though small ones can be far off."}, "notes": ["The gradients are for atoms at rest. Vzz is the tensor's principal value of largest size. A coupling is the size of eQVzz/h, for the isotope's tabulated quadrupole moment Q (Stone, IAEA, INDC(NDS)-0833, 2021).", "Spin–orbit coupling is left out, which can move the gradients at and beside Sn. In our tests it moved some heavy elements' by next to nothing, and Bi's in Bi₂Se₃ by over half.", "The remaining notes are on the crystal's structure and ground state.", "With spin–orbit coupling a gap in r²SCAN+rVV10 is usually too narrow, so it needn't be nearer the real one than the gap without."], "caution": "The crystal's structure or ground state is in some doubt; see the notes after the results.", "structure": {"cell": {"a": 3.745, "c": 12.157}, "sites": [["Sn", "2b", "1/3", "2/3", 0], ["Se", "2a", 0, 0, 0.131], ["S", "2b", "1/3", "2/3", 0.3809]], "relaxed_in": "r²SCAN+rVV10", "starting_structure": "a calculated one from the Open Quantum Materials Database"}, "values": {"sites": {"Sn": {"Vzz_1e21_V_per_m2": 0.68, "asymmetry": 0.0}, "Se": {"Vzz_1e21_V_per_m2": -5.67, "asymmetry": 0.0}, "S": {"Vzz_1e21_V_per_m2": -5.9, "asymmetry": 0.0, "Vzz_axis": "along c", "isotope": "33S", "quadrupole_coupling_size_MHz": 9.9, "highest_NQR_line_MHz": 4.95}}}, "ground_state": {"method": "r²SCAN+rVV10", "program": "dft", "energy_above_hull_meV_per_atom": 13, "magnetic_order": "none"}, "notes_on_the_results": {"notes": ["By Löwdin's projections, S's p orbital along the axis of Vzz holds 1.64 electrons, and the two across it 1.46 each on average. These counts move charge from anions to cations, so they compare only between sites with like neighbours, and to about 0.03 electron. In our tests an imbalance of under 0.2 electron followed the gradient poorly.", "The remaining notes are on the crystal's structure and ground state.", "Another structure of this formula, one from OQMD in space group Pmn2_1, lies 8 meV per atom below the crystal.", "At its size, the gap in r²SCAN+rVV10 is typically 20 to 40% too narrow, by our tests, and can be under half the real one."]}, "run_times": {"this_property": ["r²SCAN+rVV10 single point with electric field gradients (6 atoms, 300 k-points): 10 s on 4 vCPUs (Intel Xeon).", "r²SCAN+rVV10 single point (6 atoms, 300 k-points): 13 s on 4 vCPUs (Intel Xeon).", "Together these used 92 vCPU-seconds."]}}